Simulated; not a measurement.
{"formula": "LaMg5Ag4", "space_group": "P4/mmm", "property": "electric field gradients and quadrupole couplings", "method": {"name": "r²SCAN", "program": "dft", "known_error": "In our tests on 74 crystals, 83 quadrupole couplings of various elements lay typically 10% from the measured ones, and within 25% four times in five, though small ones can be far off."}, "notes": ["The gradients are for atoms at rest. Vzz is the tensor's principal value of largest size. A coupling is the size of eQVzz/h, for the isotope's tabulated quadrupole moment Q (Stone, IAEA, INDC(NDS)-0833, 2021). A site's number counts its element's sites in the structure's order."], "caution": "Some of these results are doubtful; see the notes after them.", "values": {"sites": {"La": {"Vzz_1e21_V_per_m2": -17.8, "asymmetry": 0.0, "Vzz_axis": "along c", "isotope": "139La", "quadrupole_coupling_size_MHz": 88.8, "highest_NQR_line_MHz": 19.0}, "Mg1": {"Vzz_1e21_V_per_m2": 0.13, "asymmetry": 0.0, "isotope": "25Mg", "quadrupole_coupling_size_MHz": 0.608, "highest_NQR_line_MHz": 0.183}, "Mg2": {"Vzz_1e21_V_per_m2": -0.46, "asymmetry": 0.0, "isotope": "25Mg", "quadrupole_coupling_size_MHz": 2.2, "highest_NQR_line_MHz": 0.659}, "Mg3": {"Vzz_1e21_V_per_m2": -0.01}, "Ag1": {"Vzz_1e21_V_per_m2": 0.35, "asymmetry": 0.0}, "Ag2": {"Vzz_1e21_V_per_m2": -0.88, "asymmetry": 0.0}}}, "structure": {"cell": {"a": 3.322, "c": 18.487}, "sites": [["La", "1a", 0, 0, 0], ["Mg", "1d", 0.5, 0.5, 0.5], ["Mg", "2h", 0.5, 0.5, 0.1446], ["Mg", "2h", 0.5, 0.5, 0.3221], ["Ag", "2g", 0, 0, 0.2326], ["Ag", "2g", 0, 0, 0.4116]], "relaxed_in": "r²SCAN", "starting_structure": "a calculated one from the Alexandria database"}, "ground_state": {"method": "r²SCAN", "program": "dft", "energy_above_hull_meV_per_atom": 44, "magnetic_order": "none"}, "notes_on_the_results": {"notes": ["At Mg1, Mg2, Mg3, Ag1 and Ag2, a coarser mesh of k-points may change the gradient by up to a quarter, or by 0.04 × 10²¹ V/m² where it is small.", "At Mg3 the asymmetry comes out as 0.00, and 25Mg's coupling and highest NQR line as 0.057 and 0.017 MHz. Only Vzz is given as a value, and it shows only that the gradient is near zero, since in a metal so small a one may be mostly the k-mesh's noise."]}, "run_times": {"this_property": ["r²SCAN single point with electric field gradients (10 atoms, 1,944 k-points): 17 s on 16 vCPUs (AMD EPYC).", "r²SCAN single point with electric field gradients (10 atoms, 900 k-points): 25 s on 4 vCPUs (AMD EPYC).", "Together these used 6.2 vCPU-minutes."]}}